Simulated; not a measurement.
{"formula": "Fr6BaCl8", "space_group": "Fm-3m", "property": "relaxed structure and formation energy", "method": {"name": "r²SCAN+rVV10", "program": "dft", "known_error": "On compounds with a large volume per atom in our tests, it missed measured formation enthalpies by 0.06 eV per atom and volumes by 1.7% on average."}, "notes": ["A learned potential took the relaxation's first steps, and DFT finished it. No distortion of lower symmetry was looked for, except any that an order of spins or orbitals brings, so the crystal may be unstable against one.", "The values with spin–orbit coupling rest on a further run, with no atom moved. All the others leave it out.", "The hull is built from a list of measured and predicted phases of these elements, in the same method. Most of those were relaxed by a learned potential and then loosely by DFT, which in a few left the potential's cell as it was.", "A label such as Cl1 counts that element's sites, in the structure's order.", "The formation energy is relative to bcc Fr (a calculated form, as the solid has never been made), bcc Ba and Cl₂ molecules.", "Our list of phases has no other structure of this formula, so none was compared.", "Nearly all the compounds of Fr from which the hull is built are copies of like elements' compounds, so a missing competing phase is likelier than usual.", "Francium has no stable isotope, so this crystal is radioactive.", "The gap of a halide in r²SCAN+rVV10 is typically 25 to 35% too narrow, by our tests.", "With spin–orbit coupling a gap in r²SCAN+rVV10 is usually too narrow, so it needn't be nearer the real one than the gap without."], "values": {"formation_energy_eV_per_atom": -2.35, "energy_above_hull_meV_per_atom": 69, "band_gap_eV": 4.96, "gap_is_direct": true, "least_direct_gap_eV": 4.96, "density_g_per_cm3": 4.18, "volume_Å3_per_atom": 46.56, "magnetic_order": "none", "formation_energy_with_spin_orbit_eV_per_atom": -2.35, "band_gap_with_spin_orbit_eV": 4.79, "least_direct_gap_with_spin_orbit_eV": 4.79, "dimensions_of_bonding": 3, "is_polar": false, "nearest_neighbours_Å": {"Ba–Cl": 3.06, "Fr–Cl": 3.52}, "neighbours": {"Fr": "6 Cl (2 at 3.52 and 4 at 3.55 Å) [FrCl₆ octahedron, angles 75 to 105°]", "Ba": "6 Cl at 3.06 Å [BaCl₆ octahedron]", "Cl1": "6 Fr at 3.52 Å", "Cl2": "1 Ba at 3.06 Å and 4 Fr at 3.55 Å"}, "lowest_mixture_of_other_formulas": [{"formula": "FrCl", "space_group": "Pm-3m", "share_of_atoms": 0.8, "formation_energy_eV_per_atom": -2.266, "structure_is_by_analogy": true}, {"formula": "BaCl2", "space_group": "Pnma", "share_of_atoms": 0.2, "formation_energy_eV_per_atom": -3.03, "structure_is_from": "the Materials Project"}], "energy_above_that_mixture_meV_per_atom": 69}, "structure": {"cell": {"a": 14.084}, "sites": [["Fr", "24d", 0, 0.25, 0.25], ["Ba", "4a", 0, 0, 0], ["Cl", "8c", 0.25, 0.25, 0.25], ["Cl", "24e", 0.2172, 0, 0]], "relaxed_in": "r²SCAN+rVV10", "before_relaxation": {"source": "a guess, made by putting other elements into another crystal's structure, with its cell estimated from like compounds, by learned potentials and a fit to DFT's volumes", "space_group": "Fm-3m", "cell": {"a": 14.233}, "sites": [["Fr", "24d", 0, 0.25, 0.25], ["Ba", "4a", 0, 0, 0], ["Cl", "8c", 0.25, 0.25, 0.25], ["Cl", "24e", 0.2197, 0, 0]]}}, "notes_on_the_results": {"notes": ["The relaxed crystal is itself among the listed phases, one built by analogy with a form of Cs₆BaCl₈.", "No moments survive from a start with parallel spins.", "The band gap is direct, at Γ."]}, "run_times": {"relaxation_and_ground_state": ["The learned potential PET-MAD, first guess at the structure, which DFT may not use (15 atoms): 16 s on 4 vCPUs (AMD EPYC).", "r²SCAN+rVV10 single point, 2 runs (15 atoms): 43 s (2×2×2 k-mesh) and 1.7 min (16 k-points, spin-polarised) on 4 vCPUs (Intel Xeon).", "r²SCAN+rVV10 relaxation (15 atoms, 16 k-points, 4 steps): 2.6 min on 4 vCPUs (Intel Xeon).", "r²SCAN+rVV10 relaxation (15 atoms, 4×4×4 k-mesh, 2 steps): 36 s on 16 vCPUs (Intel Xeon).", "r²SCAN+rVV10 single point with band energies (15 atoms, 16 k-points, bands at 22 k-points): 19 s on 16 vCPUs (Intel Xeon).", "r²SCAN+rVV10 single point with band energies (15 atoms, 16 k-points, bands at 2 k-points): 53 s on 4 vCPUs (Intel Xeon).", "r²SCAN+rVV10+SOC single point with band energies, 2 runs (15 atoms, 2×2×2 k-mesh): 99 s (bands at 6 k-points) and 6.4 min (with a search for the band edges over many further k-points) on 16 vCPUs (Intel Xeon).", "Together these used 2.8 vCPU-hours."]}}